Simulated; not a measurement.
{"formula": "Li4Dy3ScSe8", "space_group": "R-3m", "property": "band gap", "method": {"name": "HSE06, without phonons or spin–orbit coupling", "program": "our DFT code", "known_error": "In our tests on six semiconductors with 4f electrons in the core, HSE06's gap was narrower than the measured one, mostly an edge of absorption, by 0.35 eV on average and by up to 0.6."}, "notes": ["Whether the gap is direct is left open, since the calculated cell is nearly 4 copies of a smaller one, whose bands it folds together.", "Real 4f levels can lie within the gap, and absorb light below it.", "The remaining notes are on the crystal's structure and ground state.", "Dy is calculated as trivalent, with its 4f electrons held in the core, so their moment and levels are left out. Its PAW file is pslibrary's, regenerated with an added f projector that was set by agreement with VASP."], "structure": {"cell": {"a": 8.016, "c": 19.398}, "sites": [["Li", "3a", 0, 0, 0], ["Li", "9e", 0.5, 0, 0], ["Dy", "9d", 0.5, 0, 0.5], ["Sc", "3b", 0, 0, 0.5], ["Se", "6c", 0, 0, 0.2511], ["Se", "18h", 0.1615, 0.8385, 0.5824]], "relaxed_in": "r²SCAN", "starting_structure": "a calculated one from the Alexandria database"}, "values": {"band_gap_eV": 2.22, "gap_type": null, "least_direct_gap_eV": null}, "ground_state": {"method": "r²SCAN", "program": "our DFT code", "energy_above_hull_meV_per_atom": 7, "band_gap_eV": 1.76, "magnetic_order_without_4f_moments": "none"}, "run_times": {"this_property": ["Our DFT code, HSE06 single point with band energies (16 atoms, 3×3×3 k-mesh, bands at 4 k-points): 2.8 min on 16 vCPUs (Intel Xeon)."]}}